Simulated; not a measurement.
{"formula": "GaSb", "space_group": "F-43m", "property": "phonon spectrum", "method": {"name": "harmonic phonons by finite displacements in r²SCAN+rVV10", "program": "The DFT code for the forces and phonopy 4.13 for the interpolation, with our own scripts for the force constants and sums", "known_error": "In our tests of r²SCAN on insulators without moments, the highest optical frequency at Γ, without any longitudinal shift, was typically 1.3% from the measured one (91 crystals) and the entropy at 298 K 1.2% (62), with nine in ten within about 6 and 4%, but one soft polar mode was 30% too low."}, "notes": ["The force constants are from frozen waves at 8 distinct wavevectors, on a superlattice that is at least 17 Å across.", "The LO–TO splitting is from Born charges and ε∞ found by perturbation theory with r²SCAN.", "The optical frequencies at Γ are without the shift of the longitudinal modes.", "The sums over the modes are given whether or not the crystal survives to each temperature, and leave out anharmonicity and thermal expansion.", "An instability between the calculated wavevectors could be missed, as could a weak one to a uniform strain.", "The Debye temperature is that of a Debye spectrum with the same mean frequency, and can lie far from the usual one, which rests on the sound waves.", "The dispersion's lines are in the reciprocal axes of the conventional cell, and run from Γ up to the wave that doubles the primitive cell. A point with * is interpolated, which is least sure for the lowest branches, and can make a real mode imaginary. At ζ = 0 the longitudinal modes have their shift for that direction.", "The values leave out spin–orbit coupling.", "The remaining notes are on the crystal's structure and ground state.", "Without spin–orbit coupling, a narrow gap in r²SCAN+rVV10 of a compound of Sb, Te, Hg or Tl can be too wide as well as too narrow.", "With spin–orbit coupling a gap in r²SCAN+rVV10 is usually too narrow, so it needn't be nearer the real one than the gap without."], "values": {"has_imaginary_modes": false, "highest_frequency_cm-1": 235, "optical_frequencies_at_gamma_cm-1": [227, 227, 227], "highest_longitudinal_frequency_at_gamma_cm-1": 235, "frequencies_at_zone_boundary_cm-1": {"L": [45, 45, 157, 202, 219, 219], "X": [56, 56, 162, 210, 210, 210]}, "dispersion_cm-1": {"(ζ, 0, 0)": {"ζ = 0": [0, 0, 0, 227, 227, 235], "ζ = 1/4*": [32, 32, 55, 222, 222, 234], "ζ = 1/2": [53, 53, 104, 213, 213, 228], "ζ = 3/4*": [57, 57, 143, 209, 209, 218], "ζ = 1": [56, 56, 162, 210, 210, 210]}, "(ζ, ζ, 0)": {"ζ = 0": [0, 0, 0, 227, 227, 235], "ζ = 1/4*": [33, 49, 77, 221, 222, 227], "ζ = 1/2": [56, 79, 124, 196, 214, 222], "ζ = 3/4*": [62, 80, 147, 188, 209, 218], "ζ = 1": [56, 56, 162, 210, 210, 210]}, "(ζ, ζ, ζ)": {"ζ = 0": [0, 0, 0, 227, 227, 235], "ζ = 1/8*": [23, 23, 53, 224, 224, 232], "ζ = 1/4": [39, 39, 102, 220, 220, 224], "ζ = 3/8*": [44, 44, 140, 211, 219, 219], "ζ = 1/2": [45, 45, 157, 202, 219, 219]}}, "density_of_states": {"bin_width_cm-1": 20, "percent_of_modes": [0, 2, 14, 16, 3, 2, 7, 6, 0, 8, 35, 7]}, "mean_frequency_cm-1": 148, "mean_frequency_by_element_cm-1": {"Ga": 165, "Sb": 131}, "debye_temperature_of_the_mean_frequency_K": 283, "widest_gap_cm-1": 20, "branch_groups": [{"branches": 3, "range_cm-1": [0, 162], "kinetic_energy_percent": {"Sb": 67, "Ga": 33}}, {"branches": 3, "range_cm-1": [182, 235], "kinetic_energy_percent": {"Ga": 67, "Sb": 33}}], "zero_point_energy_meV_per_atom": 27.5, "vibrational_free_energy_meV_per_atom": {"50 K": 26, "100 K": 21, "200 K": -2, "298 K": -36, "600 K": -183, "1000 K": -439}, "vibrational_entropy_J_per_K_mol_atoms": {"50 K": 5.7, "100 K": 14.6, "200 K": 28.5, "298 K": 37.8, "600 K": 54.7, "1000 K": 67.4}, "isochoric_heat_capacity_J_per_K_mol_atoms": {"50 K": 9.0, "100 K": 17.0, "200 K": 22.4, "298 K": 23.7, "600 K": 24.6, "1000 K": 24.8}, "isochoric_specific_heat_at_298_K_J_per_g_K": 0.248, "mean_on_site_force_constant_N_per_m": {"Ga": 130, "Sb": 155}, "rms_displacement_along_one_axis_at_298_K_Å": {"Ga": 0.107, "Sb": 0.099}, "rms_displacement_along_one_axis_at_0_K_Å": {"Ga": 0.045, "Sb": 0.038}}, "measured": ["The measured heat capacity is 24.25 J/(K·mol of atoms), at 298.15 K, from a thermochemical table (quoted by the CRC Handbook of Chemistry and Physics, 2000).", "The measured standard entropy is 38.05 J/(K·mol of atoms), at 298.15 K, from a thermochemical table (quoted by the CRC Handbook of Chemistry and Physics, 2000).", "The measured highest Raman-active phonon that isn't an LO mode is 226 cm⁻¹, by Raman scattering, on a bulk sample (quoted by arXiv:cond-mat/0204031, 2002).", "A measured heat capacity is at constant pressure, and so tends to lie above one at constant volume. It also includes any share of the spins and of the conduction electrons.", "A measured entropy includes any share of the spins and of the conduction electrons, and what expansion adds, which a value at a fixed volume leaves out.", "A measured frequency includes anharmonicity, which a harmonic one leaves out, and a mode that the measurement doesn't see can lie higher.", "Measured: Debye temperature 267 K.", "Measured: Debye temperature 270 K (sphalerite, at 80 K).", "Measured: Debye temperature 269 K (zincblende, calorimetric, low-temperature limit).", "Measured: heat capacity 11.6 cal/(mol K), or 24.27 J/(K·mol of atoms) (298 K, calorimetry).", "Measured: heat capacity 48.5 J/(mol K) (298.15 K).", "Measured: heat capacity 11.6 cal/(mol K) (298 K, calorimetry).", "Measured: highest zone-centre phonon 225.6 cm⁻¹ (zinc blende, Raman scattering).", "Measured: standard entropy 77.36 J/(mol K), or 38.68 J/(K·mol of atoms) (298 K).", "Measured: standard entropy 76.1 J/(mol K) (298 K).", "Measured: standard entropy 18.18 cal/(mol K), or 38.03 J/(K·mol of atoms) (298.15 K).", "Measured: zone-centre LO phonon 7.19 THz (cubic).", "Measured: zone-centre LO phonon 7.3 THz.", "Measured: zone-centre LO phonon 233 cm⁻¹ (sphalerite, 298 K)."], "structure": {"cell": {"a": 6.104}, "sites": [["Ga", "4a", 0, 0, 0], ["Sb", "4c", 0.25, 0.25, 0.25]], "relaxed_in": "r²SCAN+rVV10", "starting_structure": "a calculated one from the Materials Project"}, "ground_state": {"method": "r²SCAN+rVV10", "program": "dft", "energy_above_hull_meV_per_atom": 0, "magnetic_order": "none"}, "notes_on_the_results": {"notes": ["The zone's boundary is listed only where a wave doubles the cell. The softest mode there has 62% of its kinetic energy on Sb and 38% on Ga, and moves the atoms mostly across the wavevector."]}, "run_times": {"this_property": ["r²SCAN+rVV10 single point, 3 runs (2 atoms, 1,024 k-points): 8 to 48 s each on 4 vCPUs (Intel Xeon), summing to 1.7 min.", "r²SCAN+rVV10 single point, 13 runs: from 18 s (4 atoms, 512 k-points) to 2.2 min (8 atoms, 256 k-points) on 16 vCPUs (Intel Xeon), summing to 13 min.", "r²SCAN DFPT permittivity and Born charges with their ground state (2 atoms, 9×9×9 k-mesh, 12×12×12 k-mesh for the field's response in a reduced basis): 2.2 min on 4 vCPUs (Intel Xeon).", "phonopy, phonon spectrum and thermal properties from given force constants (2 atoms): 2 s on 4 vCPUs (AMD EPYC).", "phonopy, phonon density of states from given force constants (2 atoms): 2 s on 4 vCPUs (AMD EPYC).", "phonopy, phonon dispersion from given force constants (2 atoms): 2 s on 4 vCPUs (AMD EPYC).", "Together these used 3.8 vCPU-hours."]}}